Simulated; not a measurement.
{"formula": "K3In3RhO8", "space_group": "R-3m", "property": "magnetic ordering temperature, exchange couplings and magnons", "method": {"name": "r²SCAN fit to collinear orders' energies, with a classical Monte Carlo", "program": "The DFT code and UppASD 6.0.2", "known_error": "On insulators in our tests, it came within a quarter of the measured ordering temperature for 8 of 17, and was mostly too high."}, "notes": ["These values belong to the calculated collinear order, which may well not be the real one, and another order would have others.", "The couplings are from the energies of collinear orders, with the relaxed crystal held. 6 runs were made, in cells of up to 30 atoms. The k-meshes have 48 to 50 points.", "The model leaves out anisotropy, which can hold a collinear order against a small gain.", "The Curie–Weiss temperature is much rougher than an ordering temperature, and can have the wrong sign where couplings compete.", "A coupling's neighbours are the number of such pairs that an atom of its first site has, on average.", "With the same couplings, quantum spins S would have mean-field and Curie–Weiss temperatures (S + 1)/S times as large as these classical ones.", "The remaining notes are on the crystal's structure and ground state.", "r²SCAN can choose the wrong magnetic order, or give one to a crystal that really has none."], "caution": "Some of these results are doubtful; see the notes after them.", "structure": {"cell": {"a": 6.484, "c": 18.445}, "sites": [["K", "9d", 0.5, 0, 0.5], ["In", "9e", 0.5, 0, 0], ["Rh", "3a", 0, 0, 0], ["O", "6c", 0, 0, 0.2726], ["O", "18h", 0.1549, 0.8451, 0.0575]], "relaxed_in": "r²SCAN", "starting_structure": "a calculated one from the Alexandria database"}, "values": {"curie_temperature_K": null, "mean_field_temperature_K": null, "curie_weiss_temperature_K": 2.4, "model_keeps_the_order": false, "magnon_bandwidth_meV": null, "mean_spins_with_what_they_induce_μB": {"Rh": 1.0}, "chief_couplings": [{"pair": "Rh–Rh", "distance_Å": 6.48, "neighbours": 6, "J_meV": 0.12}, {"pair": "Rh–Rh", "distance_Å": 7.2, "neighbours": 6, "J_meV": -0.02}]}, "ground_state": {"method": "r²SCAN", "program": "dft", "energy_above_hull_meV_per_atom": 18, "magnetic_order": "ferromagnetic", "kind_of_order_is_decided_in_this_method": false}, "notes_on_the_results": {"notes": ["They are fitted to E = −Σ J e·e over pairs of unit vectors, so a positive J favours parallel spins. There are 2 couplings, out to 7.2 Å, which take in those of longer bonds. The fit misses the energies by 0.02 meV per spin, where those energies span 0.54 meV per spin. So large a misfit could hide weak couplings that matter, so the results are rough. One of the orders lies 0.10 meV per spin below the calculated order.", "All of one atom's couplings add up to: Rh +0.61 meV.", "Cooled in UppASD, the model ends in another collinear order, 0.09 meV per spin below this order. That gain is 23.1% of the cooled state's energy. In that state the Rh–Rh pairs at 7.20 Å that are parallel in this order have a mean cosine of −1.00.", "In a classical Monte Carlo (UppASD) the cooled state orders at 2.2 K, against 3.1 K in mean field. Since that state isn't the collinear order that was calculated, neither of its temperatures is given as a value.", "The remaining notes are on the crystal's structure and ground state.", "The magnetic order is undecided, since the lowest states are too close to rank with confidence.", "The gap depends on the order: in r²SCAN and on the same k-points, another state, with opposed spins and no net moment, has a gap that is 0.10 eV wider.", "Without a U, the gap in r²SCAN of a compound with moments on an open d shell can be several times too narrow.", "The ground state leaves out spin–orbit coupling, which is strong on Rh, and can change or remove the moments, and with them the order and any gap."]}, "run_times": {"this_property": ["r²SCAN single point, 6 runs (30 atoms, spin-polarised): from 11 s (49 k-points) to 43 s (50 k-points) on 16 vCPUs (Intel Xeon), summing to 2.3 min.", "UppASD, classical Heisenberg Monte Carlo temperature scan with the model's ground state (1 spin and 6 couplings per cell, supercells of some thousands of spins): 31 s on 16 vCPUs (AMD EPYC).", "Together these used 46 vCPU-minutes."]}}